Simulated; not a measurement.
{"material": "monolayer ZrSe₃ on Mo(110)", "family": "contacts to monolayer semiconductors", "design": {"channel": "ZrSe3", "contact": "Mo", "face": null}, "system": "monolayer ZrSe₃ on Mo(110)", "channel": "ZrSe₃", "contact": "Mo", "contact_structure": "bcc", "contact_face": "(110)", "method": "One unstrained sheet on a slab of the contact, relaxed in r²SCAN+rVV10 by our DFT code, with 0.1 eV of Gaussian smearing, from a structure that the learned potential PET-MAD had chosen and relaxed. The free sheet's HSE06 band edges, with spin–orbit shifts from r²SCAN in VASP, are placed by the electrostatic potential at the sheet's innermost atoms. The values are the cells' weighted mean.", "check_against_measurements": {"summary": "Against published spectra of 18 monolayers on clean conductors (such as those of Bruix et al.), hole barriers were 0.20 eV off (root mean square, and 0.64 at worst), and the change from one channel to another 0.13 eV off, while three monolayer transistors' electron barriers (Xing et al. and Liu et al.) were 0.16 to 0.63 eV under the calculated ones. The change from one contact to another is much less sure: in those spectra it was 0.23 eV off, no better than predicting no change (0.20), and in devices, mostly of thicker flakes that were calculated as one sheet, it was 0.34 eV off against 0.42, a gain that rests on one laboratory's series, with only 5 of 14 large calculated changes measured at half their size or more. One more measured contact gave no result, as its relaxation didn't settle. A later comparison, with one spectrum each of MoSSe, WSSe, PtTe₂, phosphorene, arsenene and PbI₂ (such as that of Sakano et al.), was worse: their hole barriers were 0.38 eV off (0.73 for phosphorene), and a change of channel 0.41 eV, against 0.73 for predicting none. Beyond those, only the dichalcogenides of Mo and W, PtSe₂, InSe and GaSe were compared. The other properties, the metallic compounds and most of the other contacts weren't.", "properties": {"electron barrier": {"bar": "missed, with an error of 0.23 eV in a change of contact in spectra, against 0.20 for predicting no change, though it met the bar in devices and, over all the spectra, for a change of channel", "least_change_taken_as_resolved": "0.45 eV"}, "hole barrier": {"bar": "missed, with an error of 0.23 eV in a change of contact in spectra, against 0.20 for predicting no change, though it met the bar in devices and, over all the spectra, for a change of channel", "least_change_taken_as_resolved": "0.45 eV"}}, "failed": {"a barrier's change between two contacts, against spectra": "an error in a change of 0.23 eV, against a bar of 0.40 and 0.20 for predicting no change, though it beat that against devices"}}, "limits": "This is an ideal, clean and static contact to an undoped sheet, unlike a metal that is evaporated straight onto one. The free sheet's edges are moved rigidly, which leaves out the contact's screening of the gap and the mixing of their states. Barriers read from transistors can be far lower. Only pure Fe, Co and Ni have spin, and no charge density wave is looked for, though a contact's free top layer can relax into one. The sheet can shift one thin slab's work function by up to about 0.3 eV.", "caution": "Some of these results are doubtful; see the notes after them.", "definitions": "The electron barrier is the sheet's conduction edge less the Fermi level, and the hole barrier the Fermi level less its valence edge. The spacing is between the two facing planes of atoms. The work of separation parts the two without letting either relax.", "free_sheet": {"structure": "ZrSe₃ type", "lattice_A": [3.761, 5.448], "ionisation_energy_eV": 5.752, "electron_affinity_eV": 4.528}, "values": {"electron_barrier_eV": 0.113, "hole_barrier_eV": 1.11, "work_function_of_slab_underside_eV": 4.734, "vacuum_level_change_on_adding_sheet_eV": 0.192, "rigid_work_of_separation_J_per_m2": 2.379, "spacing_between_outer_planes_A": 2.314}, "cells": [{"contact_thickness": "4 planes", "contact_strains": [0.0006, -0.0231], "area_A2": 40.98, "weight": 0.5, "values": {"electron_barrier_eV": 0.109, "hole_barrier_eV": 1.115, "work_function_of_slab_underside_eV": 4.733, "vacuum_level_change_on_adding_sheet_eV": 0.193, "rigid_work_of_separation_J_per_m2": 2.393, "spacing_between_outer_planes_A": 2.309}, "largest_force_eV_per_A": 0.021, "structure_from_learned_potential": {"cell_A": [[0.0, 5.448, 0.0], [-7.522, 0.0, 0.0], [0.0, 0.0, 29.061]], "symbols": ["Zr", "Zr", "Se", "Se", "Se", "Se", "Se", "Se", "Zr", "Zr", "Se", "Se", "Se", "Se", "Se", "Se", "Mo", "Mo", "Mo", "Mo", "Mo", "Mo", "Mo", "Mo", "Mo", "Mo", "Mo", "Mo", "Mo", "Mo", "Mo", "Mo", "Mo", "Mo", "Mo", "Mo", "Mo", "Mo", "Mo", "Mo"], "positions_A": [[-10.03, 4.529, 20.425], [-8.094, 7.292, 17.419], [-10.017, 5.906, 15.914], [-8.159, 5.707, 22.061], [-10.036, 8.609, 15.917], [-8.16, 8.784, 22.038], [-10.026, 7.255, 19.361], [-8.136, 9.992, 18.446], [-6.269, 4.529, 20.451], [-4.434, 7.219, 17.422], [-6.3, 5.833, 15.845], [-4.381, 5.71, 22.055], [-6.227, 8.664, 15.84], [-4.382, 8.787, 22.043], [-6.266, 7.255, 19.416], [-4.4, 9.968, 18.447], [-0.002, -0.006, 13.583], [0.008, 2.718, 13.625], [-2.508, 1.812, 13.732], [-5.023, 0.909, 13.624], [-2.507, 4.535, 13.702], [-5.011, 3.635, 13.577], [-6.268, 4.54, 11.444], [-6.268, 1.816, 11.444], [-1.254, 0.908, 11.444], [-3.761, 0.0, 11.444], [-1.254, 3.632, 11.444], [-3.761, 2.724, 11.444], [-5.015, 3.632, 9.164], [-5.015, 0.908, 9.164], [0.0, 0.0, 9.164], [-2.507, 4.54, 9.164], [0.0, 2.724, 9.164], [-2.507, 1.816, 9.164], [-3.761, 2.724, 7.0], [-3.761, 0.0, 7.0], [-6.268, 4.54, 7.0], [-1.254, 3.632, 7.0], [-6.268, 1.816, 7.0], [-1.254, 0.908, 7.0]]}, "structure_after_dft": {"cell_A": [[0.0, 5.448, 0.0], [-7.522, 0.0, 0.0], [0.0, 0.0, 29.061]], "symbols": ["Zr", "Zr", "Se", "Se", "Se", "Se", "Se", "Se", "Zr", "Zr", "Se", "Se", "Se", "Se", "Se", "Se", "Mo", "Mo", "Mo", "Mo", "Mo", "Mo", "Mo", "Mo", "Mo", "Mo", "Mo", "Mo", "Mo", "Mo", "Mo", "Mo", "Mo", "Mo", "Mo", "Mo", "Mo", "Mo", "Mo", "Mo"], "positions_A": [[-10.027, 4.539, 20.437], [-8.114, 7.318, 17.45], [-9.977, 5.913, 15.943], [-8.151, 5.728, 22.052], [-10.078, 8.614, 15.944], [-8.152, 8.792, 22.041], [-10.027, 7.263, 19.411], [-8.136, 10.004, 18.458], [-6.266, 4.539, 20.454], [-4.418, 7.209, 17.449], [-6.285, 5.86, 15.907], [-4.38, 5.735, 22.042], [-6.248, 8.666, 15.907], [-4.381, 8.798, 22.051], [-6.266, 7.263, 19.447], [-4.396, 9.971, 18.458], [0.009, -0.013, 13.572], [0.01, 2.702, 13.605], [-2.508, 1.816, 13.687], [-5.024, 0.931, 13.604], [-2.507, 4.54, 13.656], [-5.023, 3.647, 13.572], [-6.268, 4.54, 11.426], [-6.268, 1.816, 11.426], [-1.254, 0.908, 11.426], [-3.761, 0.0, 11.426], [-1.254, 3.632, 11.426], [-3.761, 2.724, 11.426], [-5.015, 3.632, 9.174], [-5.015, 0.908, 9.174], [0.0, 0.0, 9.174], [-2.507, 4.54, 9.174], [0.0, 2.724, 9.174], [-2.507, 1.816, 9.174], [-3.761, 2.724, 7.017], [-3.761, 0.0, 7.017], [-6.268, 4.54, 7.017], [-1.254, 3.632, 7.017], [-6.268, 1.816, 7.017], [-1.254, 0.908, 7.017]]}}, {"contact_thickness": "5 planes", "contact_strains": [0.0006, -0.0231], "area_A2": 40.98, "weight": 0.5, "values": {"electron_barrier_eV": 0.118, "hole_barrier_eV": 1.106, "work_function_of_slab_underside_eV": 4.734, "vacuum_level_change_on_adding_sheet_eV": 0.191, "rigid_work_of_separation_J_per_m2": 2.366, "spacing_between_outer_planes_A": 2.319}, "largest_force_eV_per_A": 0.022, "structure_from_learned_potential": {"cell_A": [[0.0, 5.448, 0.0], [-7.522, 0.0, 0.0], [0.0, 0.0, 31.313]], "symbols": ["Zr", "Zr", "Se", "Se", "Se", "Se", "Se", "Se", "Zr", "Zr", "Se", "Se", "Se", "Se", "Se", "Se", "Mo", "Mo", "Mo", "Mo", "Mo", "Mo", "Mo", "Mo", "Mo", "Mo", "Mo", "Mo", "Mo", "Mo", "Mo", "Mo", "Mo", "Mo", "Mo", "Mo", "Mo", "Mo", "Mo", "Mo", "Mo", "Mo", "Mo", "Mo", "Mo", "Mo"], "positions_A": [[-8.77, 3.625, 22.709], [-6.944, 6.315, 19.679], [-8.807, 4.927, 18.102], [-6.882, 4.809, 24.31], [-8.739, 7.758, 18.098], [-6.884, 7.887, 24.307], [-8.773, 6.351, 21.675], [-6.904, 9.064, 20.705], [-5.01, 3.624, 22.685], [-3.08, 6.384, 19.68], [-5.003, 4.998, 18.176], [-3.136, 4.807, 24.313], [-5.024, 7.702, 18.178], [-3.138, 7.884, 24.301], [-5.012, 6.351, 21.62], [-3.117, 9.086, 20.706], [-0.007, 0.001, 15.883], [0.005, 2.726, 15.837], [-2.5, 1.81, 15.882], [-5.014, 0.904, 15.995], [-2.51, 4.534, 15.84], [-5.014, 3.627, 15.965], [-6.268, 4.54, 13.7], [-6.268, 1.816, 13.7], [-1.254, 0.908, 13.7], [-3.761, 0.0, 13.7], [-1.254, 3.632, 13.7], [-3.761, 2.724, 13.7], [-5.015, 3.632, 11.426], [-5.015, 0.908, 11.426], [0.0, 0.0, 11.426], [-2.507, 4.54, 11.426], [0.0, 2.724, 11.426], [-2.507, 1.816, 11.426], [-3.761, 2.724, 9.168], [-3.761, 0.0, 9.168], [-6.268, 4.54, 9.168], [-1.254, 3.632, 9.168], [-6.268, 1.816, 9.168], [-1.254, 0.908, 9.168], [-2.507, 1.816, 7.0], [-2.507, 4.54, 7.0], [-5.015, 3.632, 7.0], [0.0, 2.724, 7.0], [-5.015, 0.908, 7.0], [0.0, 0.0, 7.0]]}, "structure_after_dft": {"cell_A": [[0.0, 5.448, 0.0], [-7.522, 0.0, 0.0], [0.0, 0.0, 31.313]], "symbols": ["Zr", "Zr", "Se", "Se", "Se", "Se", "Se", "Se", "Zr", "Zr", "Se", "Se", "Se", "Se", "Se", "Se", "Mo", "Mo", "Mo", "Mo", "Mo", "Mo", "Mo", "Mo", "Mo", "Mo", "Mo", "Mo", "Mo", "Mo", "Mo", "Mo", "Mo", "Mo", "Mo", "Mo", "Mo", "Mo", "Mo", "Mo", "Mo", "Mo", "Mo", "Mo", "Mo", "Mo"], "positions_A": [[-8.773, 3.633, 22.715], [-6.923, 6.296, 19.713], [-8.787, 4.958, 18.159], [-6.887, 4.829, 24.302], [-8.761, 7.755, 18.16], [-6.888, 7.893, 24.313], [-8.773, 6.357, 21.709], [-6.902, 9.063, 20.718], [-5.012, 3.633, 22.698], [-3.101, 6.417, 19.714], [-4.942, 5.008, 18.201], [-3.136, 4.822, 24.313], [-5.083, 7.706, 18.202], [-3.137, 7.886, 24.302], [-5.012, 6.357, 21.675], [-3.122, 9.099, 20.718], [-0.013, 0.017, 15.852], [-0.009, 2.738, 15.824], [-2.494, 1.8, 15.853], [-5.015, 0.908, 15.93], [-2.498, 4.527, 15.824], [-5.014, 3.633, 15.889], [-6.268, 4.54, 13.679], [-6.268, 1.816, 13.679], [-1.254, 0.908, 13.679], [-3.761, 0.0, 13.679], [-1.254, 3.632, 13.679], [-3.761, 2.724, 13.679], [-5.015, 3.632, 11.431], [-5.015, 0.908, 11.431], [0.0, 0.0, 11.431], [-2.507, 4.54, 11.431], [0.0, 2.724, 11.431], [-2.507, 1.816, 11.431], [-3.761, 2.724, 9.18], [-3.761, 0.0, 9.18], [-6.268, 4.54, 9.18], [-1.254, 3.632, 9.18], [-6.268, 1.816, 9.18], [-1.254, 0.908, 9.18], [-2.507, 1.816, 7.031], [-2.507, 4.54, 7.031], [-5.015, 3.632, 7.031], [0.0, 2.724, 7.031], [-5.015, 0.908, 7.031], [0.0, 0.0, 7.031]]}}], "notes_on_the_results": {"notes": ["in the slab's own method the sheet's conduction edge lies at −0.15 eV from the Fermi level, so with 0.1 eV of smearing electrons enter that band and hold the Fermi level there; the electron barrier uses HSE06's edge with its spin–orbit shift, which lies at +0.26 eV from that one", "a bond in the sheet has changed by over 10%, so the barriers only say where the free sheet's edges would lie"]}, "run_times": ["starting structure from the learned potential PET-MAD, 2 runs (40 to 46 atoms): 37 to 39 s each on 16 vCPUs (AMD EPYC).", "r²SCAN+rVV10 relaxation in our DFT code, 2 runs (40 to 46 atoms): 120 to 150 s each on 16 vCPUs (AMD EPYC).", "r²SCAN+rVV10 single point in our DFT code, 2 runs (40 to 46 atoms): 95 to 98 s each on 16 vCPUs (AMD EPYC).", "r²SCAN+rVV10 single points on the whole and its two parts in our DFT code, 2 runs (40 to 46 atoms): 98 s each on 16 vCPUs (AMD EPYC)."]}